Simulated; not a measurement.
{"formula": "RbVO3", "space_group": "Pbcm", "property": "electric field gradients and quadrupole couplings", "method": {"name": "r²SCAN", "program": "dft", "known_error": "In our tests on 74 crystals, 83 quadrupole couplings of various elements lay typically 10% from the measured ones, and within 25% four times in five, though small ones can be far off."}, "notes": ["The gradients are for atoms at rest. Vzz is the tensor's principal value of largest size. A coupling is the size of eQVzz/h, for the isotope's tabulated quadrupole moment Q (Stone, IAEA, INDC(NDS)-0833, 2021). A site's number counts its element's sites in the structure's order.", "The remaining notes are on the crystal's structure and ground state.", "In a chromate or an alkali metal's vanadate, the gap in r²SCAN can be too wide, as four were by 15 to 23% in our tests."], "caution": "Some of these results are doubtful; see the notes after them.", "structure": {"cell": {"a": 5.303, "b": 11.381, "c": 5.702}, "sites": [["Rb", "4d", 0.068, 0.1009, 0.25], ["V", "4d", 0.4666, 0.8346, 0.25], ["O", "4c", 0.4318, 0.25, 0], ["O", "4d", 0.1579, 0.8497, 0.25], ["O", "4d", 0.3975, 0.4633, 0.25]], "relaxed_in": "r²SCAN", "starting_structure": "a measured one from the Crystallography Open Database"}, "values": {"sites": {"Rb": {"Vzz_1e21_V_per_m2": -3.38, "asymmetry": 0.8, "isotope": "87Rb", "quadrupole_coupling_size_MHz": 10.9, "highest_NQR_line_MHz": 6.02}, "V": {"Vzz_1e21_V_per_m2": -3.99, "asymmetry": 0.95, "Vzz_axis": "at 27° to its shortest bond (to O)", "isotope": "51V", "quadrupole_coupling_size_MHz": 5.02, "highest_NQR_line_MHz": 0.972}, "O1": {"Vzz_1e21_V_per_m2": 3.76, "asymmetry": 0.28, "isotope": "17O", "quadrupole_coupling_size_MHz": 2.33, "highest_NQR_line_MHz": 0.688}, "O2": {"Vzz_1e21_V_per_m2": -3.36, "asymmetry": 0.62, "isotope": "17O", "quadrupole_coupling_size_MHz": 2.08, "highest_NQR_line_MHz": 0.587}, "O3": {"Vzz_1e21_V_per_m2": -2.96, "asymmetry": 0.49, "isotope": "17O", "quadrupole_coupling_size_MHz": 1.83, "highest_NQR_line_MHz": 0.527}}}, "measured": ["The measured quadrupole coupling of its Rb atoms is 9.69 MHz, for ⁸⁷Rb, by nuclear magnetic resonance, on a single crystal (quoted by Bräuniger, Molecules, 2024).", "The measured asymmetry of the field gradient of its Rb atoms is 0.748, by nuclear magnetic resonance, on a single crystal (quoted by Bräuniger, Molecules, 2024)."], "ground_state": {"method": "r²SCAN", "program": "dft", "energy_above_hull_meV_per_atom": 0, "magnetic_order": "none"}, "notes_on_the_results": {"notes": ["By Löwdin's projections, V's d orbitals hold 3.30 electrons, and dxy + dx²−y² − (dxz + dyz)/2 − dz² is −0.23, with z along the axis of Vzz. These counts move charge from anions to cations, so they compare only between sites with like neighbours, and to about 0.03 electron. A positive imbalance makes Vzz more positive, but uneven p orbitals, which aren't counted, often outweigh it.", "Where the asymmetry is near 1, Vzz's sign and axis say little.", "The remaining notes are on the crystal's structure and ground state.", "Learned potentials relaxed some other structures of this formula and put them higher, and DFT didn't calculate them, so one may still be lower."]}, "run_times": {"this_property": ["r²SCAN single point with electric field gradients (20 atoms, 120 k-points): 26 s on 4 vCPUs (AMD EPYC).", "r²SCAN single point (20 atoms, 120 k-points): 31 s on 4 vCPUs (AMD EPYC).", "Together these used 3.8 vCPU-minutes."]}}